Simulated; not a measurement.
{"formula": "BaGd2PdO5", "space_group": "P4/mbm", "property": "altermagnetism and spin splitting", "method": {"name": "r²SCAN", "program": "dft", "known_error": "Its classing of a given order agreed with a second analysis for all 137 antiferromagnets in our tests, and r²SCAN overstated the largest splitting by 40% in the one metal that we set against photoemission (Yang et al., arXiv:2405.12575)."}, "notes": ["These values belong to the calculated collinear order, which may well not be the real one, and another order would have others.", "A mean splitting is over a k-mesh with points where symmetry allows no splitting, which in our tests made it typically 5% too low, and can hide most of a small one.", "The remaining notes are on the crystal's structure and ground state.", "The gap in r²SCAN is typically 20 to 30% too narrow, by our tests.", "r²SCAN can choose the wrong magnetic order, or give one to a crystal that really has none."], "structure": {"cell": {"a": 6.608, "c": 5.882}, "sites": [["Ba", "2a", 0, 0, 0], ["Gd", "4h", 0.1736, 0.6736, 0.5], ["Pd", "2d", 0, 0.5, 0], ["O", "2b", 0, 0, 0.5], ["O", "8k", 0.3586, 0.8586, 0.2548]], "relaxed_in": "r²SCAN", "starting_structure": "a measured one from the Crystallography Open Database"}, "values": {"is_altermagnet": true, "largest_spin_moment_within_a_sphere_μB": 6.84, "wave_type": "d", "mean_splitting_in_the_top_1_eV_of_filled_states_eV": 0.017, "mean_splitting_in_the_bottom_1_eV_of_empty_states_eV": 0.02, "largest_splitting_in_those_filled_states_eV": 0.173, "is_clearly_below_other_sorts_of_order": false, "best_other_order_less_best_altermagnet_meV_per_magnetic_atom": 0.0}, "ground_state": {"method": "r²SCAN", "program": "dft", "energy_above_hull_meV_per_atom": 0, "magnetic_order": "antiferromagnetic"}, "notes_on_the_results": {"notes": ["In the calculated order, spins are parallel out to 3.25 Å, and opposed in all of the Gd–Gd pairs at 3.45 Å and in none at 4.89 Å. The real crystal's pattern can be another.", "It is an altermagnet, of d-wave type. No translation or inversion takes one spin's atoms to the other's, but a fourfold rotation does. So the two spins' bands are split, with a sign that changes across two surfaces through Γ. Of the orders that were searched, the best that isn't an altermagnet lies within 0.5 meV per Gd of it, which is too close to rank. That compares the best order of each sort on the structure and k-points of the search's rougher runs, and so leaves out what each gains by relaxing. The two oppose about the same shares of the near pairs of spins, so a list of orders by those shares may show them as one. An order that alternates from cell to cell is no altermagnet. For each of the 5 distinct ways to double the cell, the one that is most like this order was also run, with no atom moved from this order's own relaxed structure. The lowest of those, which alternates across the (001) planes, lies within 0.5 meV per Gd of it, which is too close to rank. The energy that is given for the best other order counts the lowest of the doubled cells too.", "The splittings leave out spin–orbit coupling, and are between each band and the same band of the other spin at its k-point. The largest splitting found in the top 1 eV of the filled states is 0.17 eV, between −0.90 and −0.73 eV from the valence top, at a point near k = (0.33, 0.33, 0.5). Bands are paired in order of energy, which understates a splitting where they cross. Here k is in the reciprocal axes of the conventional cell."]}, "run_times": {"this_property": ["r²SCAN single point, 6 runs (spin-polarised): from 16 s (18 atoms, 128 k-points) to 45 s (36 atoms, 64 k-points) on 16 vCPUs (AMD EPYC), summing to 3.5 min."]}}